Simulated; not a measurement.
{"formula": "PbMo3(BO3)4", "space_group": "C2", "property": "relaxed structure and formation energy", "method": {"name": "r²SCAN+U (U = 2.7 eV on Mo)", "program": "our DFT code", "known_error": "On oxides and halides with a U in our tests, it missed measured formation enthalpies by 0.03 eV per atom and volumes by 1% on average. Its competing phases and elements may have used any of our builds. Put on one zero, their energies agreed within 0.13 meV per atom in nine of ten, but about one magnetic run in fifty ended in another state."}, "notes": ["The values with spin–orbit coupling rest on a further run, with no atom moved and the spins started along c. All the others leave it out. In our tests on six compounds, our DFT code and VASP differed by 0.01 eV per atom on average in the coupling's effect on the formation energy.", "The hull is built from a list of measured and predicted phases of these elements, in the same method. Most of those were relaxed by a learned potential and then loosely by DFT, which in a few left the potential's cell as it was.", "The energies of the metals with a U, and of O₂, F₂ and Cl₂, each have a shift that is fitted to measured formation enthalpies.", "A label such as Mo1 counts that element's sites, in the structure's order.", "The formation energy is relative to fcc Pb, Mo's fitted energy, α-rhombohedral B and O₂'s fitted energy.", "Our list of phases has no other structure of this formula, so none was compared.", "In r²SCAN+U, our DFT code puts Mo₂O₃, of which our lists have no measured sample, 0.2 eV per Mo below a mixture of Mo and MoO₂, with the metal at its fitted energy. VASP, whose U acts on other orbitals, puts it 0.1 eV above. So the energy of a reaction in which trivalent Mo changes its valence is unsure by a few tenths of an eV per Mo, which can bear on the energy above the hull.", "Its gap is called direct or indirect in the zone of the magnetic cell, which is twice as large as the crystal's primitive cell and folds its bands.", "The gap in r²SCAN+U may be too narrow, but a U on Mo or W can also open a gap in a crystal that is really a metal.", "r²SCAN+U can choose the wrong magnetic order, or give one to a crystal that really has none.", "With a U, an order of the d orbitals can distort a crystal far more than it really does."], "caution": "Some of these results are doubtful; see the notes after them.", "structure": {"cell": {"a": 7.797, "b": 9.812, "c": 6.327, "beta": 111.86}, "sites": [["Pb", "2a", 0, 0, 0], ["Mo", "2a", 0, 0.4415, 0], ["Mo", "4c", 0.2239, 0.7751, 0.5555], ["B", "2b", 0, 0.0556, 0.5], ["B", "2b", 0, 0.4981, 0.5], ["B", "4c", 0.2202, 0.7208, 0.0613], ["O", "2b", 0, 0.6373, 0.5], ["O", "2b", 0, 0.9143, 0.5], ["O", "4c", 0.0633, 0.4274, 0.3544], ["O", "4c", 0.0816, 0.1208, 0.3721], ["O", "4c", 0.1726, 0.7926, 0.2114], ["O", "4c", 0.1881, 0.5833, 0.0216], ["O", "4c", 0.1992, 0.2909, 0.0731]], "relaxed_in": "r²SCAN+U (U = 2.7 eV on Mo)", "before_relaxation": {"source": "a calculated one from the Alexandria database", "space_group": "R32", "cell": {"a": 9.959, "c": 8.207}, "sites": [["Pb", "3a", 0, 0, 0], ["Mo", "9d", 0.5519, 0, 0], ["B", "3b", 0, 0, 0.5], ["B", "9e", 0.4468, 0, 0.5], ["O", "9e", 0.5891, 0, 0.5], ["O", "9e", 0.8605, 0, 0.5], ["O", "18f", 0.0195, 0.2142, 0.1907]]}}, "values": {"formation_energy_eV_per_atom": -2.272, "energy_above_hull_meV_per_atom": 53, "band_gap_eV": 0.96, "gap_is_direct": true, "least_direct_gap_eV": 0.96, "density_g_per_cm3": 5.4, "volume_Å3_per_atom": 11.23, "magnetic_order": "antiferromagnetic", "kind_of_order_is_decided_in_this_method": true, "net_moment_μB_per_formula_unit": 0.0, "formation_energy_with_spin_orbit_eV_per_atom": -2.254, "band_gap_with_spin_orbit_eV": 0.92, "dimensions_of_bonding": 3, "is_polar": true, "nearest_neighbours_Å": {"B–O": 1.34, "Mo–O": 1.99, "Pb–O": 2.5}, "neighbours": {"Pb": "6 O (2 at 2.50, 2 at 2.53 and 2 at 2.62 Å) [distorted PbO₆ trigonal prism]", "Mo1": "6 O (2 at 1.99, 2 at 2.07 and 2 at 2.11 Å) [MoO₆ octahedron, angles 82 to 96°]", "Mo2": "6 O at 2.07 to 2.20 Å [MoO₆ octahedron, angles 78 to 98°]", "B1, B2 and B3": "3 O at 1.34 to 1.41 Å", "O1, O2, O3 and O7": "1 B at 1.37 to 1.41 Å and 2 Mo at 2.07 to 2.20 Å", "O4, O5 and O6": "1 B at 1.34 to 1.38 Å, 1 Mo at 1.99 to 2.07 Å (B–O–Mo 133 to 141°) and 1 Pb at 2.50 to 2.62 Å"}, "shortest_distances_of_other_pairs_Å": {"Mo–Mo": 3.27, "Pb–Mo": 3.91}, "lowest_mixture_of_other_formulas": [{"formula": "MoBO3", "space_group": "R-3c", "share_of_atoms": 0.667, "formation_energy_eV_per_atom": -2.383, "structure_is_by_analogy": true}, {"formula": "PbB4O7", "space_group": "Pmn2_1", "share_of_atoms": 0.178, "formation_energy_eV_per_atom": -2.51, "structure_is_from": "the Materials Project"}, {"formula": "PbMoO4", "space_group": "I4_1/a", "share_of_atoms": 0.078, "formation_energy_eV_per_atom": -1.881, "structure_is_from": "the Materials Project"}, {"formula": "Pb6MoO6(BO3)2", "space_group": "Cmcm", "share_of_atoms": 0.078, "formation_energy_eV_per_atom": -1.844, "structure_is_from": "the Materials Project"}], "energy_above_that_mixture_meV_per_atom": 53}, "notes_on_the_results": {"notes": ["DFT reaches this structure both by itself and after a learned potential has taken the relaxation's first steps. No distortion of lower symmetry was looked for, except any that an order of spins or orbitals brings, so the crystal may be unstable against one.", "The crystal's relaxation began in space group R32 with 20 atoms in the primitive cell, and didn't keep that symmetry.", "Through its 6 O, Pb shares corners with 6 Mo and 6 B. Through its 6 O, each Mo shares edges with 2 Mo, and corners with 2 Pb and 6 B. Through their 3 O, B1 and B3 each share corners with 2 Pb and 4 Mo. Through its 3 O, B2 shares corners with 6 Mo.", "Against the structure on which the magnetic orders were first compared, the lowest one's relaxation shifts atoms by up to 0.10 Å.", "Occupations of the d shells' natural orbitals, out of 1 for each spin, with U = 2.7 eV on Mo: Mo1, majority 0.98 × 2, 0.36, 0.32, 0.27 and minority 0.32, 0.29, 0.18, 0.14 × 2; Mo2, majority 0.99, 0.98 × 2, 0.28, 0.27 and minority 0.25, 0.23, 0.09, 0.08 × 2.", "The electrons with a U may settle in several states, and this is the lowest that a search found in this cell. The orbitals with a U have less symmetry than the starting structure, and the atoms were free to follow.", "A U works against bonds between atoms of Mo or W, and favours moments in their place. In our tests the U stretched the Mo–Mo pairs of four halides 0.6 to 0.7 Å beyond their measured lengths, which r²SCAN alone missed by 0.2 to 0.3. It stretched two other crystals' by 0.2, and left several as they were. In this crystal, atoms of Mo or W have moments, and their polyhedra share edges or faces. Not all such neighbours really bond. But if these do, their moments, their couplings and the gap may be false, and a form with shorter bonds may be more stable. An oxide may also seem much more stable than it is: of 36 with such moments, the U lowered the energy above the hull in 28, and by over 100 meV per atom in 11."]}, "run_times": {"relaxation_and_ground_state": ["The learned potential PET-MAD, first guess at the structure, which DFT may not use (20 atoms): 9 s on 4 vCPUs (AMD EPYC).", "Our DFT code, r²SCAN+U single point, 2 runs (20 atoms, 54 k-points, spin-polarised): 49 to 75 s each on 4 vCPUs (Intel Xeon).", "Our DFT code, r²SCAN+U search for the lowest filling of the orbitals, 4 runs (spin-polarised, light settings): from 71 s to 3.4 min (both of those: 20 atoms, 3×3×3 k-mesh) on 4 vCPUs, summing to 8.9 min.", "Our DFT code, r²SCAN+U single point, 12 runs: from 19 s to 88 s (both of those: 20 atoms, 54 k-points, spin-polarised) on 4 vCPUs, summing to 9.0 min.", "Our DFT code, r²SCAN+U single point, 16 runs (spin-polarised): from 22 s (40 atoms, 50 k-points, light settings) to 3.5 min (40 atoms, 108 k-points) on 16 vCPUs, summing to 21 min.", "Our DFT code, r²SCAN+U relaxation, 9 runs (spin-polarised): from 26 s (20 atoms, 80 k-points, 7 steps) to 4.2 min (40 atoms, 108 k-points, 13 steps) on 16 vCPUs, summing to 17 min.", "Our DFT code, r²SCAN+U single point with band energies, 4 runs (40 atoms, spin-polarised): from 45 s (30 k-points, bands at 14 k-points) to 3.9 min (108 k-points, bands at 117 k-points) on 16 vCPUs, summing to 8.7 min.", "Our DFT code, r²SCAN+U+SOC single point with band energies (40 atoms, 30 k-points, bands at 14 k-points): 1.9 min on 16 vCPUs (Intel Xeon).", "Together these used 14 vCPU-hours."]}}